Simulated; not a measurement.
{"formula": "Ba4Rh3ZrO12", "space_group": "R-3m", "property": "electric field gradients and quadrupole couplings", "method": {"name": "r²SCAN", "program": "dft", "known_error": "In our tests on 74 crystals, none a known magnet or with a U, 83 quadrupole couplings lay typically 10% from the measured ones, but small ones can be far off, and in four salts with nearly degenerate d orbitals Fe's Mössbauer splittings were mostly 1.6 to 3 times too large."}, "notes": ["The gradients are for atoms at rest. Vzz is the tensor's principal value of largest size. A coupling is the size of eQVzz/h, for the isotope's tabulated quadrupole moment Q (Stone, IAEA, INDC(NDS)-0833, 2021). A site's number counts its element's sites in the structure's order.", "The gradients are those of the magnetic state, whose order, uneven filling of the orbitals or slight distortion can give a site a gradient or an asymmetry that the structure's symmetry forbids. Where it makes a site's atoms differ, the largest is given. An NQR line leaves out the hyperfine field of that order, which would split it.", "The remaining notes are on the crystal's structure and ground state.", "Without a U, r²SCAN can turn an insulating oxide or halide with moments into a metal.", "r²SCAN can give a metal moments that are too large, or that the real one lacks, and can choose the wrong order."], "caution": "The crystal's structure or ground state is in some doubt; see the notes after the results.", "structure": {"cell": {"a": 5.806, "c": 28.685}, "sites": [["Ba", "6c", 0, 0, 0.2134], ["Ba", "6c", 0, 0, 0.3711], ["Rh", "3a", 0, 0, 0], ["Rh", "6c", 0, 0, 0.0869], ["Zr", "3b", 0, 0, 0.5], ["O", "18h", 0.1569, 0.8431, 0.9569], ["O", "18h", 0.1635, 0.8365, 0.1255]], "relaxed_in": "r²SCAN", "starting_structure": "a guess, made by putting other elements into another crystal's structure, and relaxing or resizing it with learned potentials"}, "values": {"sites": {"Ba1": {"Vzz_1e21_V_per_m2": 2.55, "asymmetry": 0.0, "isotope": "137Ba", "quadrupole_coupling_size_MHz": 14.6, "highest_NQR_line_MHz": 7.29}, "Ba2": {"Vzz_1e21_V_per_m2": 5.5, "asymmetry": 0.0, "isotope": "137Ba", "quadrupole_coupling_size_MHz": 31.4, "highest_NQR_line_MHz": 15.7}, "Rh1": {"Vzz_1e21_V_per_m2": 16.9, "asymmetry": 0.0}, "Rh2": {"Vzz_1e21_V_per_m2": 11.5, "asymmetry": 0.0}, "Zr": {"Vzz_1e21_V_per_m2": 1.7, "asymmetry": 0.0, "isotope": "91Zr", "quadrupole_coupling_size_MHz": 7.25, "highest_NQR_line_MHz": 2.18}, "O1": {"Vzz_1e21_V_per_m2": -10.3, "asymmetry": 0.05, "Vzz_axis": "at right angles to c", "isotope": "17O", "quadrupole_coupling_size_MHz": 6.36, "highest_NQR_line_MHz": 1.91}, "O2": {"Vzz_1e21_V_per_m2": 7.56, "asymmetry": 0.11, "Vzz_axis": "along its bonds to Rh and Zr", "isotope": "17O", "quadrupole_coupling_size_MHz": 4.68, "highest_NQR_line_MHz": 1.4}}}, "ground_state": {"method": "r²SCAN", "program": "dft", "energy_above_hull_meV_per_atom": 0, "magnetic_order": "antiferromagnetic"}, "notes_on_the_results": {"notes": ["By Löwdin's projections, O1's p orbital along the axis of Vzz holds 1.79 electrons, and the two across it 1.55 each on average; O2's p orbital along the axis of Vzz holds 1.52 electrons, and the two across it 1.71 each on average. These counts move charge from anions to cations, so they compare only between sites with like neighbours, and to about 0.03 electron. In our tests such counts followed large changes of a gradient, but not always those of about 10%.", "At Ba1, Ba2, Rh1, Rh2 and Zr, a coarser mesh of k-points may change the gradient by up to a quarter, or by 0.04 × 10²¹ V/m² where it is small.", "The remaining notes are on the crystal's structure and ground state.", "The ground state's Fermi level lies about 0.4 eV below a gap of about 1.8 eV, with 6 holes between them for every 40 atoms.", "The ground state leaves out spin–orbit coupling, which is strong on Rh, and can change or remove the moments, and with them the order and any gap."]}, "run_times": {"this_property": ["r²SCAN single point with electric field gradients, 2 runs (40 atoms, spin-polarised): 53 s (98 k-points) and 66 s (196 k-points) on 16 vCPUs (AMD EPYC).", "r²SCAN single point (40 atoms, 196 k-points, spin-polarised): 1.8 min on 16 vCPUs (AMD EPYC).", "Together these used 61 vCPU-minutes."]}}